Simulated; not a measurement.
{"step": "CH2CH(CH)O* → CHCH(CH)O* + H*", "face": "Ir(211)", "about": "Part of a network of reactions for the thermal atomic layer deposition of Ir on itself. The slab was cut from the crystal at rev-vdW-DF2's lattice (a = 3.859 Å), and is 8.5 Å thick, with its lowest 50% of atoms held. It has (111) terraces three atoms wide, between (100) steps. In rev-vdW-DF2's tests of this slab with Cl, CO and an adatom, a finer k-mesh than the energies' moved an energy of adsorption by up to 0.008 eV (0.4%), a wider cell (where the site was the same) by 0.009 eV (0.5%), and more held layers by 0.02 eV (1.2%), where the percentages are of those energies' mean size.", "method": "Plane-wave PAW DFT in our DFT code. rev-vdW-DF2 made the structures and vibrations, from starts that learned potentials proposed, and r²SCAN+rVV10, optB88-vdW and RPBE are single points on those structures. optB88-vdW is close kin to rev-vdW-DF2, so their agreement shows little, and RPBE has no dispersion, so it binds large fragments too weakly. A star marks what is adsorbed. Each fragment is alone in its cell on a clean face, where a film that grows is crowded and rough. Energies are electronic, with no zero-point energy unless they say so. The slab is Ir72, with its lowest 36 atoms held, in a cell of 1.09 nm² by 25 Å, with a dipole correction. Its k-mesh is 2×2 shifted for structures and 3×3 shifted for energies, which are extrapolated from a Gaussian smearing of 0.2 eV. Each energy had a search for lower electronic states. rev-vdW-DF2's also tested for a magnet, and the other methods have spin only where it found one. Wavenumbers are with the slab held still, so by the reduced mass the stretch of a bond to one of its atoms is too low, by up to about half where that atom is much the lighter. Reactants and products are each at their lowest found, and apart, from runs that aren't among those timed here. Atoms count as bonded within 1.22 times the sum of their covalent radii plus 0.1 Å, and hollows of different stacking aren't told apart.", "search": "The learned potential PET-MAD began 18 scans and 40 guesses with the bonds half made, and refined the lowest, which it also tried at 24 other places. Another learned potential climbed from 32 copies of the lowest tops. DFT tried 2 of the lowest paths, and a lower one may exist. Moves between sites and conformers are taken to be faster than the step. One calculator jumped between all these structures, which is the likely cause of any warning on its trajectory's energy.", "known_errors": ["Against 15 barriers of small molecules on Ru, Rh, Ir and NiAl, derived from measurements (three are those of functionals that match molecular beams, one of them RPBE), the mean absolute error was 0.41 eV (46% of the mean size) in rev-vdW-DF2, 0.50 (55%) in r²SCAN+rVV10, 0.35 (39%) in optB88-vdW and 0.16 (18%) in RPBE. On average rev-vdW-DF2 put the 7 from the gas 0.56 eV (77%) too low, the 5 splittings on the surface 0.29 eV (31%) too low and the 3 recombinations 0.28 eV (22%) too high. In rev-vdW-DF2, 29 differences between them of over 0.2 eV (0.87 on average) were 58% off, and 86% had the right sign. So rev-vdW-DF2 missed our pass mark (0.2 eV and 25%, with differences under 50% off and 85% right in sign). RPBE met it. Trends between faces are barely tested. No measured case had a halogen, a precursor or a large ligand, or was on Mo or a silicide.", "A random 162 steps were searched again on PET-MAD alone, about three times as hard and from another seed. In rev-vdW-DF2 its top was over 0.1 eV lower (about 14% of a typical barrier) in 24, and that much higher in 11. Only 10 of the lower ones were converged saddles that lead to the products, and those were at most 0.5 eV lower.", "As a test of the program alone, VASP made r²SCAN+rVV10 single points on the same structures for 1099 steps of smaller fragments without spin. Its barriers differed from our DFT code's by a mean 0.004 eV (0.6% of their mean size), and by at most 0.03."], "outcome": "The top is a saddle that was converged on DFT's forces, with a negative curvature along its mode. DFT relaxations from its two sides gave the structures before and after it. Those could stop at 0.05 eV/Å, so either may be a shelf and no true minimum.", "top_above_the_reactants_eV": {"rev-vdW-DF2": 0.47, "r²SCAN+rVV10": 0.48, "optB88-vdW": 0.55, "RPBE": 0.45, "range": "0.10 eV, 21% of their mean size (0.08 eV without RPBE)"}, "reaction_energy_eV": {"rev-vdW-DF2": -0.41, "r²SCAN+rVV10": -0.46, "optB88-vdW": -0.33, "RPBE": -0.43, "range": "0.13 eV, 32% of their mean size (0.13 eV without RPBE)", "signs": "agree"}, "rates": {"about": "By transition-state theory, at kT/h over the highest in free energy of the top and the two sides, with no tunnelling, diffusion or count of equivalent paths. Where two fragments meet, a constant is per site, and is to be multiplied by both coverages. The adsorbate's atoms vibrate harmonically on a rigid slab, with imaginary modes and those under 50 cm⁻¹ raised to that, which understates the entropy of what is loosely bound.", "°C": [200, 300, 400], "forward": {"rev-vdW-DF2_zero_point_change_to_the_top_eV": -0.15, "rev-vdW-DF2_prefactor_over_the_top_at_300_°C_per_s": "1.1e+13", "log10_rate_constant_per_s": {"rev-vdW-DF2": [9.5, 10.2, 10.7], "r²SCAN+rVV10": [9.5, 10.2, 10.7], "optB88-vdW": [8.7, 9.5, 10.1], "RPBE": [9.7, 10.4, 10.8], "range": [1.0, 0.9, 0.7], "range_without_RPBE": [0.8, 0.7, 0.6]}}, "backward": {"rev-vdW-DF2_zero_point_change_to_the_top_eV": -0.01, "rev-vdW-DF2_prefactor_over_the_top_at_300_°C_per_s": "1.0e+13", "log10_rate_constant_per_s": {"rev-vdW-DF2": [3.6, 5.3, 6.5], "r²SCAN+rVV10": [3.0, 4.8, 6.1], "optB88-vdW": [3.7, 5.3, 6.5], "RPBE": [3.7, 5.3, 6.5], "range": [0.7, 0.5, 0.4], "range_without_RPBE": [0.7, 0.5, 0.4]}}}, "in_rev-vdW-DF2": {"apart": {"CH2CH(CH)O*": "C to 2 Ir; C to 1 Ir; O to 2 Ir", "CHCH(CH)O*": "C to 2 Ir (×2); O to 1 Ir", "H*": "H to 2 Ir"}, "along_the_path": {"before": {"eV_against_the_top_on_the_structures_mesh": -0.02, "parting_C5–H6_Å": 1.26, "bonded": "C to 2 Ir (×2); H to 1 Ir; O to 1 Ir"}, "top": {"eV_against_the_top_on_the_structures_mesh": 0.0, "parting_C5–H6_Å": 1.42, "bonded": "C to 2 Ir (×2); H to 1 Ir; O to 1 Ir"}, "after": {"eV_against_the_top_on_the_structures_mesh": -0.54, "parting_C5–H6_Å": 2.51, "bonded": "C to 2 Ir (×2); H to 1 Ir; O to 1 Ir"}}, "at_the_top": {"bonds_to_the_slab_Å": {"C1–Ir(s)": [2.07, 2.09], "C5–Ir(s)": [2.11, 2.18], "H6–Ir(s)": [1.68], "O8–Ir(s)": [2.02]}, "own_bonds_Å": {"C1–H2": 1.1, "C1–C3": 1.52, "C3–H4": 1.11, "C3–C5": 1.52, "C5–H7": 1.1, "C3–O8": 1.42}, "bader_charge_e": -0.69, "bader_charges_e": {"C1": -0.25, "H2": 0.04, "C3": 0.54, "H4": 0.03, "C5": -0.22, "H6": 0.0, "H7": 0.06, "O8": -0.89}, "work_function_eV": {"clean": 5.53, "with_it": 5.25}, "d_band_centre_of_the_bonded_atoms_when_clean_eV": -2.1, "largest_move_of_a_slab_atom_Å": 0.1, "wavenumbers_cm-1": "587i 179 282 310 369 422 461 514 597 632 695 845 871 937 1047 1048 1111 1196 1232 1258 1866 2852 2955 2971", "structure_Å": "C1 0.00 0.00 0.78; H2 0.89 -0.34 1.33; C3 -0.59 1.24 1.42; H4 -0.70 1.08 2.52; C5 -1.93 1.67 0.83; H6 -2.83 0.82 1.53; H7 -2.32 2.57 1.33; O8 0.30 2.33 1.28; Ir(s) 0.33 0.26 -1.26; Ir(s) -1.14 -1.53 0.00; Ir(s) -1.81 2.00 -1.25; Ir(s) -3.31 0.17 0.05; Ir(s) 0.67 2.85 -0.64"}}, "run_times": ["a search for a fragment's poses with the learned potential PET-MAD (80 atoms): 449 s on 16 vCPUs (Intel Xeon).", "a search for a step's saddles with the learned potential PET-MAD (80 atoms): 1,014 s on 16 vCPUs (AMD EPYC).", "rev-vdW-DF2 search for a saddle and its ends in our DFT code, with the learned potential PET-MAD choosing the steps (80 atoms): 675 s on 16 vCPUs (Intel Xeon).", "rev-vdW-DF2 relaxation of a slab in our DFT code (72 atoms): 37 s on 16 vCPUs (AMD EPYC).", "rev-vdW-DF2 single point on a slab in our DFT code, with a search for lower electronic states, 3 runs (72 to 80 atoms): 23 to 330 s each on 16 vCPUs (AMD EPYC, Intel Xeon).", "r²SCAN+rVV10 single point on a slab in our DFT code, with a search for lower electronic states, 2 runs (72 to 80 atoms): 120 to 168 s each on 16 vCPUs (AMD EPYC).", "optB88-vdW single point on a slab in our DFT code, with a search for lower electronic states, 2 runs (72 to 80 atoms): 48 to 52 s each on 16 vCPUs (AMD EPYC).", "RPBE single point on a slab in our DFT code, with a search for lower electronic states, 2 runs (72 to 80 atoms): 37 to 233 s each on 16 vCPUs (AMD EPYC, Intel Xeon).", "searches for saddles and their ends with a learned potential, and not DFT (80 atoms): 23 s on one shared H100.", "rev-vdW-DF2 force constants of an adsorbate by finite differences in our DFT code, 2 runs (80 atoms): 431 to 461 s each on 16 vCPUs (AMD EPYC, Intel Xeon)."]}